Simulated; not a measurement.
{"formula": "Ba2Fe2OS2F2", "space_group": "I4/mmm", "property": "refractive index and optical absorption", "method": {"name": "r²SCAN by independent particles, moved to HSE06's gap, without excitons, local fields, phonons or spin–orbit coupling", "program": "dft", "known_error": "We have no test on magnets, and in our tests on 54 other crystals with direct gaps over 1.2 eV, it missed the refractive index measured below the gap by 3% on average."}, "notes": ["The onsets share the error of HSE06's gap. In our tests on 44 magnetic insulators of 3d metals, HSE06 missed the measured gap, mostly an edge of absorption, by 0.7 eV on average, and was usually too wide.", "The remaining notes are on the crystal's structure and ground state.", "r²SCAN can choose the wrong magnetic order, or give one to a crystal that really has none.", "r²SCAN puts the magnetic metals Cr, Fe and Co too low in energy beside many of their compounds, so this crystal's energy above the hull may be too high."], "caution": "Some of these results are doubtful; see the notes after them.", "values": {"refractive_index_at_long_wavelengths": 2.06, "electronic_permittivity": 4.26, "refractive_index_at_589_nm": 2.13, "refractive_index_at_589_nm_by_polarisation": {"across c": 2.19, "along c": 2.01}, "birefringence_at_long_wavelengths": 0.143, "birefringence_at_589_nm": 0.18, "abbe_number": 21, "onset_of_direct_absorption_at_1_per_μm_eV": 3.35, "onset_above_band_gap_eV": 0.16, "onset_of_direct_absorption_at_10_per_μm_eV": 3.4, "direct_absorption_at_589_nm_per_μm": 0, "efficiency_of_an_ideal_solar_cell_0.5_μm_thick_by_direct_absorption_percent": 1.5}, "structure": {"cell": {"a": 4.106, "c": 19.222}, "sites": [["Ba", "4e", 0, 0, 0.1659], ["Fe", "4c", 0, 0.5, 0], ["O", "2a", 0, 0, 0], ["S", "4e", 0, 0, 0.4147], ["F", "4d", 0, 0.5, 0.25]], "relaxed_in": "r²SCAN", "starting_structure": "a measured one from the Crystallography Open Database"}, "ground_state": {"method": "r²SCAN", "program": "dft", "energy_above_hull_meV_per_atom": 39, "magnetic_order": "antiferromagnetic"}, "notes_on_the_results": {"notes": ["Every transition is moved up by 2.47 eV, which makes the least direct gap 3.20 eV, as in HSE06. That is also its band gap, to within 0.02 eV.", "The transition across r²SCAN's least direct gap is forbidden or nearly so: its Kane energy 2|p|²/m is under 0.01 eV. No transition at that point up to 3.0 eV higher has a mean Kane energy of 1 eV.", "Some polarisation reaches 1 per μm at 3.34 eV, and at 3.97 eV all of them do, a spread of 0.63 eV. By axis, it is first reached at 3.34 eV across c and 3.97 eV along c. In between, the strongest absorption falls back to 0.00 per μm, at 3.70 eV.", "Up to 10 eV, the mean ε₂, smoothed, has 5 peaks, of which the lowest in energy and the most prominent are 0.80 at 3.4 eV, 2.4 at 4.6 eV, 3.2 at 5.9 eV and 5.5 at 8.8 eV.", "Sunlight (AM1.5G) offers 1.1 mA/cm² above the band gap of 3.18 eV, of which a film 500 nm thick on a mirror, with no reflection at its front, absorbs 0.6. With only the radiative loss of a perfect absorber with that gap, a film's efficiency would be 1.5%. That is as uncertain as the absorption near the edge.", "The shift exceeds the gap that it corrects, so the strength of the absorption near the edge is uncertain. Where that absorption is strong, the index is uncertain too, even at long wavelengths. In a magnet one shift for all transitions is crude, and those within an ion's own shell, which colour many such crystals, are missing.", "The remaining notes are on the crystal's structure and ground state.", "Without a U, the gap in r²SCAN of a compound with moments on an open d shell can be several times too narrow."]}, "run_times": {"this_property": ["HSE06 single point with band energies (36 atoms, 12 k-points, bands at 5 k-points, spin-polarised): 80 s on 32 vCPUs (AMD EPYC).", "r²SCAN single point with independent-particle optics, 2 runs (36 atoms, 98 k-points, spin-polarised): 2.4 min (1 k-point for the optics, 129 empty bands) and 84 min (208 empty bands) on 16 vCPUs (AMD EPYC).", "Together these used 24 vCPU-hours."]}}